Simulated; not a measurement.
{"title": "On fluorinated β-Ga₂O₃(010), with 11.6 F per nm², one Ga atom takes 1 DME", "sort": "ligand addition", "process": "A model of a step in thermal atomic layer etching. Materials and reagents are varied systematically, so this pair needn't be a known or workable etch.", "surface": "fluorinated β-Ga₂O₃(010), with 11.6 F per nm². The reacting atom is one of the top Ga atoms, chosen for its bonds to F. It starts with 3 F and 2 O as neighbours, of which no F is terminal.", "notation": "Each energy is that of its equation's right side less the left, so it's negative where energy is released. What isn't in square brackets is a gas. DME is 1,2-dimethoxyethane.", "series": [{"series": "On fluorides and fluorinated surfaces, a metal atom takes 1 DME", "what_changes": "the surface", "here": "fluorinated β-Ga₂O₃(010), with 11.6 F per nm²"}, {"series": "On fluorinated β-Ga₂O₃(010), with 11.6 F per nm², one Ga atom takes 1 of a neutral base", "what_changes": "the ligand", "here": "DME"}], "method": {"slab": "The slab was cut from the bulk crystal, with 6 planes, of which the lowest 2 are held. Some of the top layer's O were each exchanged for two F, at places that were sought with the learned potential PET-MAD and ranked in r²SCAN+rVV10. Its back has the same ending, which is held too. For this record DFT relaxed all but the 48 held atoms of the slab's 136 (Ga₄₈O₅₆F₃₂), in a periodic cell of 11.59 by 12.21 Å at 104° (1.37 nm²) that is 30 Å high.", "dft": "Plane-wave PAW DFT in our DFT code, with a cutoff of 570 eV (around which the plane waves fade out), the Γ point alone, Gaussian smearing of 0.02 eV and a dipole correction. Each gas is one molecule in a box, at the same cutoff. Structures were converged on r²SCAN+rVV10's own forces, to 0.03 eV/Å unless a doubt says otherwise, by our optimiser, in which a learned potential only chooses the next point. Each energy is then a single point with a search for lower electronic states, magnetic ones included. The values in HSE06-D3(BJ), rev-vdW-DF2, RPBE and ωB97M-V are such single points on r²SCAN+rVV10's structures, and not those methods' own minima or saddles. RPBE has no dispersion term, so can put a state that dispersion binds, as it does a large adsorbed molecule, far too high.", "search": "Each changed surface was searched with the potential PET-MAD-S 1.6, learned from r²SCAN without spin, with D3(BJ) added, in 144 to 624 relaxations from random starts, short hot dynamics, ligands placed anew and hops of anions. Only forms in which every ligand is whole and bonded to the reacting atom, and no other metal atom has moved by over 1.6 Å, were counted. Those counts include a deeper search, from new starts and with more moves of anions, for the surface without its Ga atom and 3 F. The vacancy was also searched without the limit on moves. Molecules' shapes and spins were searched with the learned potential OrbMol-v2. DFT relaxed the lowest one or few of each, and its own lowest is given. A lower form may exist."}, "known_errors": ["This sort of step hasn't been checked against measurements on surfaces.", "A search with twice the effort and another seed led DFT to a form of one of the changed surfaces over 0.1 eV lower in 11 of 46 repeated cases (by up to 1.33 eV). Those repeats were made without any deeper search. On halides, slabs with 1.5 to 2.1 times the atoms changed 12 cases' energies by 0.076 eV on average (2.1% of their mean size), and by at most 0.22. VASP, on the same structures and where it found the same total moments, changed 26 cases' energies by 0.035 eV on average (1.3% of their mean size), and by at most 0.18. A finer k-mesh changed 24 cases' energies by 0.007 eV on average (0.2% of their mean size), and by at most 0.08.", "With two or more ligands on the atom, one search alone can miss a far lower form. ", "Molecules and crystals passed our check of the changes between like cases, against measured or tabulated enthalpies, which include the vibrations that these energies lack. r²SCAN+rVV10's mean errors, with their shares of the enthalpies' mean size, were 0.17 eV (5%) for 19 sublimations of halides, 0.10 eV (9%) for 13 gaseous dimers and adducts, 0.31 eV (33%) for 9 gas reactions that each exchange two to four F for Cl (half of it from InF₃ alone) and 0.33 eV (35%) for 4 reactions that form gaseous acetylacetonates. In the first two groups its values mostly lie above the enthalpies. On r²SCAN+rVV10's structures the four shares were 4, 8, 50 and 52% in HSE06-D3(BJ); 11, 10, 39 and 46% in rev-vdW-DF2; 43, 42, 41 and 53% in RPBE; 4, 5, 35 and 24% in ωB97M-V.", "Energies are electronic ones, extrapolated to no smearing, with no zero-point, thermal or entropy terms and no spin–orbit coupling. They hold for this slab and coverage, and the slab's size wasn't varied for this case.", "These are differences between minima. No barrier was calculated, nor any decomposition of the ligands, and each gas is the one written molecule, though some would condense or form larger ones."], "values": [{"quantity": "energy to take up the last ligand", "definition": "[the starting surface] + DME → [the surface with 1 DME on its Ga atom]", "eV": {"r²SCAN+rVV10": -2.19, "HSE06-D3(BJ)": -1.87, "rev-vdW-DF2": -1.73, "RPBE": -0.02, "ωB97M-V": -2.21}, "agreement": "The 4 methods with dispersion agree on the sign, and span 0.48 eV, or 22% of r²SCAN+rVV10's value."}, {"quantity": "energy for the atom to leave with its ligands", "definition": "[the surface with 1 DME on its Ga atom] → [the surface without its Ga atom and 3 F] + GaF₃(DME)", "eV": {"r²SCAN+rVV10": 5.57, "HSE06-D3(BJ)": 4.87, "rev-vdW-DF2": 4.43, "RPBE": 1.55, "ωB97M-V": 5.59}, "agreement": "The 4 methods with dispersion agree on the sign, and span 1.16 eV, or 21% of r²SCAN+rVV10's value. RPBE, without dispersion, has the same sign as r²SCAN+rVV10."}, {"quantity": "energy for the atom to leave as its plain halide", "definition": "[the starting surface] → [the surface without its Ga atom and 3 F] + GaF₃", "eV": {"r²SCAN+rVV10": 4.97, "HSE06-D3(BJ)": 4.35, "rev-vdW-DF2": 3.98, "RPBE": 2.21, "ωB97M-V": 4.9}, "agreement": "The 4 methods with dispersion agree on the sign, and span 0.99 eV, or 20% of r²SCAN+rVV10's value. RPBE, without dispersion, has the same sign as r²SCAN+rVV10."}, {"quantity": "energy of the whole removal from this site", "definition": "[the starting surface] + DME → [the surface without its Ga atom and 3 F] + GaF₃(DME)", "eV": {"r²SCAN+rVV10": 3.37, "HSE06-D3(BJ)": 3.0, "rev-vdW-DF2": 2.7, "RPBE": 1.53, "ωB97M-V": 3.38}, "agreement": "The 4 methods with dispersion agree on the sign, and span 0.68 eV, or 20% of r²SCAN+rVV10's value. RPBE, without dispersion, has the same sign as r²SCAN+rVV10."}, {"quantity": "energy of the vacancy's healing", "definition": "[the surface without its Ga atom and 3 F] → [the surface without its Ga atom and 3 F, with its other metal atoms free to change sites]", "eV": {"r²SCAN+rVV10": -1.22, "HSE06-D3(BJ)": -1.05, "rev-vdW-DF2": -0.94, "RPBE": -0.64, "ωB97M-V": -1.12}, "agreement": "The 4 methods with dispersion agree on the sign, and span 0.28 eV, or 23% of r²SCAN+rVV10's value. RPBE, without dispersion, has the same sign as r²SCAN+rVV10."}], "notes": ["The energies of leaving and removal are to the vacancy at the atom's own site. Adding the energy of healing gives them once its neighbours have moved."], "states": {"about": "All of these are r²SCAN+rVV10's, unless a key names another method. An atom's number is its place in the cell, and a bonded neighbour is any atom within about 1.3 times the sum of the covalent radii. A slab's gap and edges are those of the whole thin slab at its k-points, surface states and underside included, so they aren't the material's own. Where a molecule has no bound empty level, its LUMO is a state of its box. The dipole is the whole cell's, and is positive where its positive end is on top. Numbers differ from state to state. Positions are those of the reacting atom, its ligands and their bonded neighbours, or of the atoms around a vacancy, with the vacuum along +z.", "each": [{"state": "the starting surface", "formula": "Ga₄₈O₅₆F₃₂", "bonded_neighbours_Å": {"Ga125": "O102 1.85, O116 1.87, F109 1.93, F131 1.94, F129 1.98"}, "bonds_that_tie_it_to_the_surface_Å": {"Ga125": [1.85, 1.87, 1.93, 1.94, 1.98]}, "bader_charges_e": {"Ga125": 2.11}, "gap_eV": {"r²SCAN+rVV10": 3.34, "HSE06-D3(BJ)": 4.58}, "band_edges_from_the_vacuum_eV": {"r²SCAN+rVV10": {"highest_filled": -8.92, "lowest_empty": -5.59}, "HSE06-D3(BJ)": {"highest_filled": -9.83, "lowest_empty": -5.24}}, "dipole_e_Å": 0.0, "positions_Å": "O102 4.33 -0.01 13.62; F109 5.69 2.14 14.81; O116 2.88 2.11 14.84; Ga125 4.26 0.91 15.23; F129 5.79 0.00 16.08; F131 2.89 0.00 16.27"}, {"state": "the surface with 1 DME on its Ga atom", "formula": "Ga₄₈C₄H₁₀O₅₈F₃₂", "other_starts_relaxed_by_dft_lie_higher_by_eV": [0.0, 0.06, 0.31], "bonded_neighbours_Å": {"Ga125": "O116 1.88, O102 1.90, O141 2.02, F109 1.93, F131 2.01, F129 2.13"}, "bonds_that_tie_it_to_the_surface_Å": {"Ga125": [1.88, 1.9, 1.93, 2.01, 2.13]}, "ligands'_bonds_to_metal_atoms_Å": ["DME: O137–Ga118 2.09, O141–Ga125 2.02"], "rise_from_its_starting_place_Å": 0.14, "bader_charges_e": {"Ga125": 2.12, "O137": -1.13, "O141": -1.13, "sum over the ligands": 0.19}, "gap_eV": {"r²SCAN+rVV10": 3.28, "HSE06-D3(BJ)": 4.51}, "band_edges_from_the_vacuum_eV": {"r²SCAN+rVV10": {"highest_filled": -7.19, "lowest_empty": -3.91}, "HSE06-D3(BJ)": {"highest_filled": -8.06, "lowest_empty": -3.55}}, "dipole_e_Å": 1.24, "positions_Å": "O102 4.33 0.03 13.73; F109 5.78 2.05 14.80; O116 2.86 2.14 14.88; Ga118 3.16 3.99 14.97; Ga125 4.27 0.99 15.37; F129 5.93 -0.13 16.12; F131 2.80 -0.04 16.29; O137 2.24 4.09 16.84; C138 0.84 3.87 17.07; C139 3.04 3.70 17.98; C140 3.37 2.23 18.02; O141 4.49 1.82 17.20; C142 5.76 2.26 17.72; H143 0.52 4.47 17.93; H144 0.30 4.22 16.20; H145 0.63 2.81 17.23; H146 2.46 3.95 18.87; H147 3.93 4.33 17.95; H148 3.61 1.94 19.05; H149 2.52 1.63 17.69; H150 5.86 1.89 18.75; H151 6.53 1.82 17.10; H152 5.82 3.34 17.67"}, {"state": "DME", "formula": "C₄H₁₀O₂", "bader_charges_e": {"O5": -1.12}}, {"state": "the surface without its Ga atom and 3 F", "formula": "Ga₄₇O₅₆F₂₉", "other_starts_relaxed_by_dft_lie_higher_by_eV": [0.31], "bonded_neighbours_Å": {"Ga125": "F129 1.74, O103 1.90, O102 1.94, O115 1.96, O113 2.07", "O115": "Ga117 1.78, Ga99 1.89, Ga125 1.96", "O102": "Ga81 1.84, Ga98 1.87, Ga125 1.94", "Ga117": "F131 1.72, F110 1.94, O115 1.78, O90 1.88", "F129": "Ga125 1.74", "F127": "Ga124 1.72", "Ga97": "O112 1.91, O101 1.92, O85 1.93, O105 2.07, O73 2.13, F110 1.94", "Ga124": "F127 1.72, F109 1.87, O114 1.83, O101 1.87"}, "gap_eV": {"r²SCAN+rVV10": 3.19, "HSE06-D3(BJ)": 4.46}, "dipole_e_Å": -0.48, "positions_Å": "Ga97 4.27 13.74 13.60; O102 1.35 11.76 13.66; O115 -0.17 13.72 14.86; Ga117 1.11 14.94 15.05; Ga124 4.48 10.82 15.21; Ga125 -0.06 11.77 14.98; F127 4.19 11.77 16.62; F129 -0.16 11.69 16.72"}, {"state": "GaF₃(DME)", "formula": "GaC₄H₁₀O₂F₃", "other_starts_relaxed_by_dft_lie_higher_by_eV": [0.07], "bonded_neighbours_Å": {"Ga1": "F4 1.76, F3 1.76, F2 1.77, O5 2.08, O9 2.27"}, "bader_charges_e": {"Ga1": 2.1, "F2": -0.75, "F3": -0.75, "F4": -0.74, "O5": -1.15, "O9": -1.13}, "homo_lumo_gap_eV": {"r²SCAN+rVV10": 6.7, "HSE06-D3(BJ)": 7.66}, "positions_Å": "Ga1 7.49 8.80 8.77; F2 6.25 9.68 9.66; F3 8.82 9.89 8.36; F4 6.64 7.90 7.53; O5 8.12 8.04 10.60; C6 7.26 8.00 11.76; C7 9.21 7.12 10.67; C8 10.00 7.28 9.40; O9 9.03 7.18 8.37; C10 9.59 7.29 7.05; H11 6.47 8.72 11.57; H12 6.85 6.99 11.87; H13 7.85 8.27 12.64; H14 8.81 6.10 10.76; H15 9.82 7.35 11.55; H16 10.49 8.26 9.36; H17 10.75 6.49 9.31; H18 10.11 8.24 6.95; H19 8.75 7.24 6.37; H20 10.28 6.45 6.88"}, {"state": "GaF₃", "formula": "GaF₃", "bonded_neighbours_Å": {"Ga1": "F4 1.72, F2 1.72, F3 1.72"}, "bader_charges_e": {"Ga1": 2.07, "F4": -0.69}}, {"state": "the surface without its Ga atom and 3 F, with its other metal atoms free to change sites", "formula": "Ga₄₇O₅₆F₂₉", "other_starts_relaxed_by_dft_lie_higher_by_eV": [0.27, 0.5], "bonded_neighbours_Å": {"Ga124": "O112 1.88, O114 1.89, O102 1.91, O103 1.95, F127 1.94", "O114": "Ga116 1.81, Ga124 1.89, Ga99 1.94", "O102": "Ga81 1.82, Ga98 1.89, Ga124 1.91", "Ga116": "F130 1.72, F126 1.92, O114 1.81, O90 1.85", "F127": "Ga125 1.87, Ga124 1.94", "Ga97": "O85 1.89, O111 1.89, O101 1.93, O105 2.02, O73 2.20, F126 1.94", "Ga98": "O86 1.87, O112 1.88, O102 1.89, O107 1.96, O74 1.98", "Ga125": "F128 1.86, F127 1.87, F110 1.90, F109 1.90, O103 2.02, O104 2.03"}, "gap_eV": {"r²SCAN+rVV10": 3.37, "HSE06-D3(BJ)": 4.61}, "dipole_e_Å": -0.31}]}, "run_times": ["r²SCAN+rVV10 relaxation in our DFT code, with the learned potential PET-MAD choosing the steps, 11 runs (132 to 152 atoms): 33 to 491 s each on 16 vCPUs (AMD EPYC, Intel Xeon).", "r²SCAN+rVV10 single point in our DFT code, with a search for lower electronic states, 11 runs (132 to 152 atoms): 56 to 312 s each on 16 vCPUs (AMD EPYC, Intel Xeon).", "search for low forms with the learned potential PET-MAD and D3(BJ), 3 runs (132 to 152 atoms): 2,428 to 3,575 s each on 16 vCPUs (AMD EPYC, Intel Xeon).", "search for low forms with the learned potential PET-MAD and D3(BJ), 3 runs (132 to 136 atoms): 1,759 to 1,982 s each on 32 vCPUs (AMD EPYC, Intel Xeon).", "rev-vdW-DF2 single point in our DFT code, with a search for lower electronic states, 4 runs (132 to 152 atoms): 44 to 236 s each on 16 vCPUs (AMD EPYC, Intel Xeon).", "RPBE single point in our DFT code, with a search for lower electronic states, 4 runs (132 to 152 atoms): 32 to 134 s each on 16 vCPUs (AMD EPYC, Intel Xeon).", "HSE06-D3(BJ) single point in our DFT code, with a search for lower electronic states, 3 runs (132 to 136 atoms): 14 to 20 s each on one H200.", "ωB97M-V single point in our DFT code, with a search for lower electronic states, 3 runs (132 to 136 atoms): 28 to 46 s each on one H200.", "HSE06-D3(BJ) single point in our DFT code, with a search for lower electronic states (152 atoms): 22 s on one H100.", "ωB97M-V single point in our DFT code, with a search for lower electronic states (152 atoms): 39 s on one H100.", "search for a molecule's low forms with the learned potential OrbMol-v2, 3 runs (4 to 20 atoms): 16 to 39 s each on 8 vCPUs (AMD EPYC, Intel Xeon).", "r²SCAN+rVV10 relaxation of a molecule in our DFT code, with the learned potential OrbMol-v2 choosing the steps, 4 runs (4 to 20 atoms): 16 to 37 s each on 16 vCPUs (AMD EPYC).", "r²SCAN+rVV10 single point of a molecule in our DFT code, with a search for lower electronic states, 2 runs (4 to 16 atoms): 29 to 47 s each on 8 vCPUs (AMD EPYC).", "rev-vdW-DF2 single point of a molecule in our DFT code, with a search for lower electronic states, 2 runs (4 to 16 atoms): 20 to 30 s each on 8 vCPUs (AMD EPYC).", "RPBE single point of a molecule in our DFT code, with a search for lower electronic states, 2 runs (4 to 16 atoms): 10 to 15 s each on 8 vCPUs (AMD EPYC).", "HSE06-D3(BJ) single point of a molecule in our DFT code, with a search for lower electronic states (16 atoms): 13 s on one H200.", "ωB97M-V single point of a molecule in our DFT code, with a search for lower electronic states (16 atoms): 20 s on one H200.", "r²SCAN+rVV10 single point of a molecule in our DFT code, with a search for lower electronic states, 2 runs (20 atoms): 55 to 294 s each on 16 vCPUs (Intel Xeon).", "rev-vdW-DF2 single point of a molecule in our DFT code, with a search for lower electronic states (20 atoms): 38 s on 16 vCPUs (AMD EPYC).", "RPBE single point of a molecule in our DFT code, with a search for lower electronic states (20 atoms): 52 s on 16 vCPUs (Intel Xeon).", "HSE06-D3(BJ) single point of a molecule in our DFT code, with a search for lower electronic states (20 atoms): 15 s on one H100.", "ωB97M-V single point of a molecule in our DFT code, with a search for lower electronic states (20 atoms): 23 s on one H100.", "HSE06-D3(BJ) single point of a molecule in our DFT code, with a search for lower electronic states (4 atoms): 23 s on 8 vCPUs (AMD EPYC).", "ωB97M-V single point of a molecule in our DFT code, with a search for lower electronic states (4 atoms): 61 s on 8 vCPUs (AMD EPYC)."]}